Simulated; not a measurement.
{"formula": "Hf3SiO8", "space_group": "I-42m", "property": "piezoelectric response", "method": {"name": "r²SCAN, from the Berry phases and stresses of strained cells, the Born charges and the vibrations at Γ, at 0 K", "program": "dft", "known_error": "In our tests of r²SCAN on three crystals like wurtzite, d₃₃ was 2 to 20% from the measured one, and a soft crystal's coefficients, or those whose electrons' and atoms' parts largely cancel, can be much further off."}, "notes": ["The coefficients are the independent ones of one domain, in Voigt's notation, with x along a and y in the plane of a and b. e is for a held strain, and d for a free crystal.", "The values leave out spin–orbit coupling.", "The remaining notes are on the crystal's structure and ground state.", "The gap in r²SCAN is typically 20 to 30% too narrow, by our tests."], "structure": {"cell": {"a": 4.934, "c": 10.405}, "sites": [["Hf", "2a", 0, 0, 0], ["Hf", "4d", 0, 0.5, 0.25], ["Si", "2b", 0, 0, 0.5], ["O", "8i", 0.19, 0.19, 0.1614], ["O", "8i", 0.2026, 0.2026, 0.4162]], "relaxed_in": "r²SCAN", "starting_structure": "an ordered model of a disordered alloy, made by putting other elements into a structure from the Materials Project or the Crystallography Open Database and relaxing it with the learned potential PET-OMat"}, "values": {"largest_longitudinal_e_C_per_m2": null, "largest_longitudinal_d_pC_per_N": null, "largest_shear_d_pC_per_N": null, "size_of_hydrostatic_d_pC_per_N": null, "largest_longitudinal_g_mV_m_per_N": null, "largest_thickness_coupling_k2_percent": null, "largest_shear_thickness_coupling_k2_percent": null, "largest_clamped_film_e31f_C_per_m2": null, "largest_harvesting_figure_GPa": null, "e_C_per_m2": null, "d_pC_per_N": null}, "ground_state": {"method": "r²SCAN", "program": "dft", "energy_above_hull_meV_per_atom": 58, "magnetic_order": "none"}, "notes_on_the_results": {"notes": ["No reliable coefficients were found. With the atoms free, the lowest eigenvalue of the elastic constants, which counts a shear's constant twice, is −15.6 GPa, and still −8.1 GPa with the vibrations and strains stiffened by their likely error, so in this method the structure is mechanically unstable. The lowest eigenvalue belongs to the strain ε₄, with x along a and y in the plane of a and b. What the strained cells gave in r²SCAN follows. Those numbers are for a cell that is held in this shape, and don't count as results. Elastic constants, with the atoms free and no field: C₁₁ = 365, C₁₂ = 267, C₁₃ = 138, C₃₃ = 369, C₄₄ = −7.8 and C₆₆ = 108 GPa. Piezoelectric stress coefficients, with x along a and y in the plane of a and b: e₁₄ = 3.16 and e₃₆ = 1.39 C/m²."]}, "run_times": {"this_property": ["r²SCAN DFPT Γ-point phonons, permittivity and Born charges with their ground state (12 atoms, 75 k-points, 75-point k-mesh for the density and further k-points of its own for the field's response): 17 s on 16 vCPUs (AMD EPYC).", "r²SCAN single point with Berry-phase polarisation, 5 runs (12 atoms, 5×5×5 k-mesh): 21 to 34 s each on 4 vCPUs (AMD EPYC), summing to 2.3 min.", "Together these used 14 vCPU-minutes."]}}